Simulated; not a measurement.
{"formula": "YSnGe", "space_group": "Cmcm", "property": "orbital make-up of the electronic states", "method": {"name": "r²SCAN, with Löwdin's projections of the states", "program": "our DFT code", "known_error": "In our tests on 61 crystals, our DFT code and VASP agreed within 0.05 eV on a centre and 1 point on a share nine times in ten, but another choice of orbitals often changes a share by 10 to 60% of itself, and typically moves a centre by 0.1 eV, or by 0.3 for an early metal's d and 0.7 for a metal's p."}, "notes": ["Our DFT code projects the states on free atoms' orbitals, made orthogonal by Löwdin's method, and our own script averages over energy, so counts and shares are approximate.", "A shell's centre is the mean energy of the middle 80% of its filled states, over all its element's atoms, and its marks are the means around their 10% and 90% points. Its count includes its share of the bonds, so a formally empty shell has one too.", "Energies are from the Fermi level, and states are counted down to −17 eV. A shell may have gaps between its marks, so its centre is a mean and needn't be a level. Weight in a distant band can pull a mark far out, and the centre too.", "Densities of states are of both spins, and are converged to about 5%, except beside narrow peaks and in dips. Those at the Fermi level are averaged over about 0.1 eV, so beside a steep edge they take in its tail.", "The rest of the states lies in shells that aren't named, such as most elements' outer s, or in no orbital, as between the atoms. Most metals' empty p shells aren't projected on, so their neighbours' counts and shares take in part of that weight.", "The d shell of Y is wide enough to take in part of the neighbours' states, so its weight in the filled states and at the Fermi level can be too high.", "These states are calculated without spin–orbit coupling, which would split Sn 5p."], "structure": {"cell": {"a": 4.244, "b": 16.739, "c": 4.034}, "sites": [["Y", "4c", 0, 0.096, 0.25], ["Sn", "4c", 0, 0.7439, 0.25], ["Ge", "4c", 0, 0.4504, 0.25]], "relaxed_in": "r²SCAN", "starting_structure": "a calculated one from the Materials Project"}, "values": {"filled_shells": {"Y 4d": {"electrons_per_atom": 2.2, "centre_eV": -2.19, "lower_mark_eV": -7.6, "upper_mark_eV": -0.4}, "Sn 5s": {"electrons_per_atom": 1.4, "centre_eV": -7.2, "lower_mark_eV": -10.0, "upper_mark_eV": -2.9}, "Sn 5p": {"electrons_per_atom": 2.7, "centre_eV": -2.71, "lower_mark_eV": -7.6, "upper_mark_eV": -0.5}, "Ge 4s": {"electrons_per_atom": 1.4, "centre_eV": -8.34, "lower_mark_eV": -10.6, "upper_mark_eV": -4.1}, "Ge 4p": {"electrons_per_atom": 2.8, "centre_eV": -2.61, "lower_mark_eV": -6.4, "upper_mark_eV": -0.9}}, "states_at_the_fermi_level_per_eV_per_atom": 0.4, "mean_states_per_eV_per_atom_in_ranges_from_the_fermi_level": {"−1.5 to 0 eV": 0.58, "−0.3 to 0 eV": 0.44, "0 to 0.3 eV": 0.36, "0 to 1.5 eV": 0.31}, "shares_at_the_fermi_level_percent": {"Y 4d": 43, "Sn 5p": 32, "Ge 4p": 18, "Sn 5s": 3, "Ge 4s": 2, "the rest": 2}, "states_at_the_fermi_level_per_eV_per_atom_of_its_element": {"Y 4d": 0.51, "Sn 5s": 0.035, "Sn 5p": 0.39, "Ge 4s": 0.02, "Ge 4p": 0.21}}, "ground_state": {"method": "r²SCAN", "program": "our DFT code", "energy_above_hull_meV_per_atom": 0, "magnetic_order": "none"}, "notes_on_the_results": {"notes": ["Within 1.5 eV of the Fermi level the density of states, per eV and atom and averaged over about 0.1 eV, is highest (0.71) at −1.05 eV. Within 1.5 eV of the Fermi level it is lowest (0.24) at +0.75 eV."]}, "run_times": {"this_property": ["Our DFT code, r²SCAN single point with density of states (6 atoms, 9×9×9 k-mesh, 16×16×16 k-mesh for the density of states): 33 s on 16 vCPUs (AMD EPYC)."]}}